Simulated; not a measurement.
{"formula": "OsSe2", "space_group": "Pa-3", "property": "electric field gradients and quadrupole couplings", "method": {"name": "r²SCAN", "program": "dft", "known_error": "These runs use's own PAW data, which differ from the ground state's."}, "notes": ["The gradients are for atoms at rest. Vzz is the tensor's principal value of largest size. A coupling is the size of eQVzz/h, for the isotope's tabulated quadrupole moment Q (Stone, IAEA, INDC(NDS)-0833, 2021).", "Spin–orbit coupling is left out, which can move the gradients at and beside Os. In our tests it moved some heavy elements' by next to nothing, and Bi's in Bi₂Se₃ by over half.", "We haven't compared a gradient at Os with measurement, so the known error doesn't cover it."], "caution": "Some of these results are doubtful; see the notes after them.", "structure": {"cell": {"a": 5.976}, "sites": [["Os", "4a", 0, 0, 0], ["Se", "8c", 0.3784, 0.3784, 0.3784]], "relaxed_in": "r²SCAN", "starting_structure": "a measured one from the Crystallography Open Database"}, "values": {"sites": {"Os": {"Vzz_1e21_V_per_m2": -9.88, "asymmetry": 0.0, "Vzz_axis": "along ⟨111⟩", "isotope": "189Os", "quadrupole_coupling_size_MHz": 205, "highest_NQR_line_MHz": 103}, "Se": {"Vzz_1e21_V_per_m2": 23.6, "asymmetry": 0.0}}}, "ground_state": {"method": "r²SCAN", "program": "dft", "energy_above_hull_meV_per_atom": 0, "magnetic_order": "none"}, "notes_on_the_results": {"notes": ["Among the atoms of Os, Vzz lies along 4 different directions.", "By Löwdin's projections in the DFT code, Os's d orbitals hold 7.20 electrons, and dxy + dx²−y² − (dxz + dyz)/2 − dz² is −0.25, with z along the axis of Vzz. These counts move charge from anions to cations, so they compare only between sites with like neighbours, and to about 0.03 electron. A positive imbalance makes Vzz more positive, but uneven p orbitals, which aren't counted, often outweigh it.", "At Se, a coarser mesh of k-points may change the gradient by up to a quarter, or by 0.04 × 10²¹ V/m² where it is small.", "The remaining notes are on the crystal's structure and ground state.", "The ground state's bands, in r²SCAN, touch or overlap only slightly, and that functional can close a real gap."]}, "run_times": {"this_property": ["r²SCAN single point with electric field gradients (12 atoms, 864 k-points): 60 s on 4 vCPUs (Intel Xeon).", "r²SCAN single point with electric field gradients on a coarser k-mesh as a check (12 atoms, 432 k-points): 39 s on 4 vCPUs (Intel Xeon).", "r²SCAN single point (12 atoms, 432 k-points): 19 s on 4 vCPUs (AMD EPYC).", "Together these used 7.9 vCPU-minutes."]}}